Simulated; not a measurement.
{"formula": "CaMg2Ti2O7", "space_group": "Imm2", "property": "refractive index and optical absorption", "method": {"name": "r²SCAN by independent particles, moved to HSE06's gap, without excitons, local fields, phonons or spin–orbit coupling", "program": "dft", "known_error": "In our tests on 54 crystals with direct gaps over 1.2 eV, it missed the refractive index measured below the gap by 3% on average, while Abbe numbers were about a quarter too high, and absorption near the edge was often only half the measured."}, "notes": ["The onsets share the error of HSE06's gap. In our tests on 25 oxides of early transition metals to which it gave 2 to 4 eV, HSE06 missed the measured gap, mostly an edge of absorption, by 0.4 eV on average, and was usually too wide.", "Coordinates of k are in the reciprocal axes of the conventional cell.", "The remaining notes are on the crystal's structure and ground state.", "The gap in r²SCAN is typically 20 to 30% too narrow, by our tests."], "structure": {"cell": {"a": 3.921, "b": 16.322, "c": 4.128}, "sites": [["Ca", "2a", 0, 0, 0], ["Mg", "4d", 0, 0.2522, 0.3994], ["Ti", "4d", 0, 0.3874, 0.9455], ["O", "2b", 0, 0.5, 0.847], ["O", "4d", 0, 0.1162, 0.387], ["O", "4d", 0, 0.2672, 0.8951], ["O", "4d", 0, 0.3859, 0.3789]], "relaxed_in": "r²SCAN", "starting_structure": "a calculated one from the Alexandria database"}, "values": {"refractive_index_at_long_wavelengths": 2.02, "electronic_permittivity": 4.1, "refractive_index_at_589_nm": 2.08, "refractive_index_at_589_nm_by_polarisation": {"along a": 2.11, "along b": 2.04, "along c": 2.08}, "birefringence_at_long_wavelengths": 0.058, "birefringence_at_589_nm": 0.073, "abbe_number": 27, "onset_of_direct_absorption_at_1_per_μm_eV": 4.89, "onset_above_band_gap_eV": 0.94, "onset_of_direct_absorption_at_10_per_μm_eV": 4.99, "direct_absorption_at_589_nm_per_μm": 0, "efficiency_of_an_ideal_solar_cell_0.5_μm_thick_by_direct_absorption_percent": 0.0}, "ground_state": {"method": "r²SCAN", "program": "dft", "energy_above_hull_meV_per_atom": 67, "magnetic_order": "none"}, "notes_on_the_results": {"notes": ["Every transition is moved up by 1.21 eV, which makes the least direct gap 4.87 eV, as in HSE06. The band gap in HSE06 is 3.95 eV, and without phonons nothing is absorbed between the two.", "The transition across r²SCAN's least direct gap, at a point near k = (0.07, 0.46, 0.01), is weak: its Kane energy 2|p|²/m is 0.12 eV, as a mean over polarisations (0.08 along a, 0.27 along b and 0.00 along c). The first transition at that point whose mean Kane energy is 1 eV or more lies 0.53 eV higher.", "Some polarisation reaches 1 per μm at 4.87 eV, and at 5.19 eV all of them do, a spread of 0.32 eV. By axis, it is first reached at 4.89 eV along a, 4.87 eV along b and 5.19 eV along c.", "Up to 12 eV, the mean ε₂, smoothed by 0.1 eV, has peaks of 5.8 at 6.0 eV, 6.7 at 6.4 eV, 4.5 at 7.8 eV and 4.7 at 9.6 eV."]}, "run_times": {"this_property": ["HSE06 single point with band energies (12 atoms, 64 k-points, bands at 3 k-points): 16 s on 16 vCPUs (AMD EPYC).", "r²SCAN single point with independent-particle optics (12 atoms, 147 k-points, 95 bands, k·p interpolation between the k-points): 52 s on 4 vCPUs (AMD EPYC).", "r²SCAN single point with independent-particle optics (12 atoms, 147 k-points, 1 k-point for the optics, 35 empty bands): 22 s on 4 vCPUs (AMD EPYC).", "Together these used 9.2 vCPU-minutes."]}}